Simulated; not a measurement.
{"material": "amorphous Ga₀.₈Ti₀.₂O₁.₁₆N₀.₂₉ on SiGe₃", "family": "amorphous insulators on silicon, germanium and other cubic channels", "design": {"channel": "SiGe3", "host": "Ga", "guest": "Ti", "share": 0.2, "nitrogen": 0.2}, "what": "one cell of amorphous Ga₀.₈Ti₀.₂O₁.₁₆N₀.₂₉", "formula": "Ga40Ti10N14O59", "method": "Quenched from the melt with the learned potential PET-MAD, which also gave the vibrations, and relaxed with its cell in r²SCAN (our DFT code). The gap with vibrations is from one snapshot, so its difference from the gap at rest is noisy. A gap is at Γ. It passes over one filled level for every 20 anions, and up to as many empty ones that are spread over fewer than ten atoms. The optical permittivity is from r²SCAN in VASP.", "check_against_measurements": {"summary": "This method failed its check, against internal photoemission from one group on 12 channels and photoemission from seven groups on silicon. Between channels, a change in the insulator's conduction edge over the channel's valence edge was 0.68 eV off (root mean square), where 0.5 was allowed and predicting no change gives 0.70. A change of insulator was 0.69 eV off for electrons, against 0.64, and 0.87 for holes, against 0.92. Without silica, both were about twice as far off as predicting no change. Against internal photoemission, the conduction edges of insulators other than silica lay 0.5 eV too low on silicon, on average, and 0.5 eV too high on germanium. Barriers for holes were 0.7 eV too high on average, and Al₂O₃'s and HfO₂'s on silicon 0.9 to 2.3 eV too high. Nine of the alloy channels weren't compared, SiGe among them. The channel's gap, which the barrier for electrons subtracts, is unchecked, as are the density, the permittivity and the bonds.", "properties": {}}, "caveats": ["By our own rule, a cell is partly crystallised if its cations' strongest Bragg peak is over half a perfect crystal's. Glassy ones have 0.15 to 0.4 of it, and some lie between.", "The hybrid's gaps of these glasses can miss those of real films by about 2 eV either way. Silica's is 9.9 eV against a measured 8.9 (Afanas'ev and Stesmans, 2000)."], "quench_ps": 15.0, "partly_crystallised": false, "density_g_cm3": 4.91, "optical_permittivity_zz": 4.255, "gap_ev": {"r2scan": 2.846, "hse06": 3.815, "dielectric_dependent_pbe0": 4.418, "dielectric_dependent_pbe0_with_vibrations": 4.249}, "cations": {"Ga": {"anions_around": 4.2, "median_bond_angstrom": 1.897}, "Ti": {"anions_around": 5.4, "median_bond_angstrom": 1.933}}, "largest_force_left_ev_angstrom": 0.036, "structure_from_learned_potential": {"lattice_angstrom": [[11.445, 0.0, 0.0], [0.0, 11.445, 0.0], [0.0, 0.0, 11.445]], "sites_fractional": [["O", 0.1773, 0.3551, 0.5019], ["O", 0.9534, 0.1755, 0.8891], ["N", 0.0573, 0.0973, 0.1283], ["O", 0.4896, 0.8262, 0.7125], ["Ga", 0.3821, 0.1576, 0.2722], ["O", 0.6696, 0.5111, 0.0017], ["Ga", 0.2693, 0.4874, 0.5147], ["O", 0.6769, 0.4305, 0.7537], ["Ga", 0.304, 0.6024, 0.0366], ["O", 0.1497, 0.8791, 0.4542], ["O", 0.8575, 0.0021, 0.5288], ["O", 0.7611, 0.8307, 0.9563], ["Ga", 0.8045, 0.0231, 0.3755], ["N", 0.3093, 0.8833, 0.9848], ["Ga", 0.0295, 0.9909, 0.48], ["N", 0.4002, 0.0571, 0.815], ["Ga", 0.787, 0.4291, 0.6191], ["Ga", 0.0192, 0.0519, 0.9684], ["Ga", 0.7593, 0.2054, 0.053], ["Ga", 0.9172, 0.2716, 0.763], ["Ti", 0.5384, 0.4431, 0.653], ["Ti", 0.6424, 0.2481, 0.2909], ["Ga", 0.69, 0.5402, 0.3957], ["Ga", 0.1723, 0.7178, 0.4801], ["O", 0.8037, 0.0556, 0.0398], ["Ga", 0.2391, 0.401, 0.9131], ["Ti", 0.0501, 0.6137, 0.2107], ["O", 0.2966, 0.7334, 0.3633], ["Ga", 0.2404, 0.2061, 0.4956], ["O", 0.0303, 0.2445, 0.6528], ["N", 0.6637, 0.5315, 0.5612], ["Ga", 0.2602, 0.4011, 0.2165], ["O", 0.7232, 0.2578, 0.9023], ["N", 0.0187, 0.8896, 0.0053], ["Ti", 0.4937, 0.6946, 0.8131], ["O", 0.8996, 0.8862, 0.7678], ["Ga", 0.524, 0.998, 0.7236], ["Ga", 0.48, 0.3433, 0.0708], ["O", 0.4563, 0.3217, 0.2356], ["O", 0.6346, 0.2738, 0.1256], ["O", 0.5377, 0.5555, 0.3387], ["O", 0.3161, 0.4845, 0.3495], ["Ga", 0.7436, 0.4199, 0.8981], ["Ga", 0.5192, 0.174, 0.5258], ["N", 0.5585, 0.0167, 0.5593], ["O", 0.8761, 0.6414, 0.9533], ["O", 0.4935, 0.8401, 0.2022], ["N", 0.9166, 0.4614, 0.5261], ["O", 0.1341, 0.5208, 0.846], ["O", 0.2072, 0.8274, 0.7387], ["O", 0.161, 0.8793, 0.2039], ["Ga", 0.2041, 0.172, 0.0963], ["Ti", 0.4417, 0.6893, 0.2997], ["O", 0.555, 0.9811, 0.0095], ["O", 0.4208, 0.4329, 0.5397], ["O", 0.1542, 0.6683, 0.0744], ["O", 0.0674, 0.6375, 0.3777], ["O", 0.7142, 0.9085, 0.3108], ["N", 0.2266, 0.2401, 0.2482], ["Ti", 0.5342, 0.9341, 0.3216], ["O", 0.9601, 0.0054, 0.3273], ["Ga", 0.1744, 0.8273, 0.0492], ["Ga", 0.9861, 0.3106, 0.988], ["Ti", 0.6915, 0.67, 0.0028], ["O", 0.7122, 0.8083, 0.6109], ["Ga", 0.0686, 0.1798, 0.2824], ["O", 0.8008, 0.6625, 0.3949], ["Ga", 0.8807, 0.3936, 0.2492], ["O", 0.4699, 0.5579, 0.7318], ["O", 0.733, 0.4088, 0.3083], ["N", 0.5184, 0.799, 0.4123], ["O", 0.9965, 0.7468, 0.5716], ["N", 0.5258, 0.2558, 0.6765], ["O", 0.9117, 0.5442, 0.2045], ["O", 0.1111, 0.128, 0.4374], ["Ti", 0.9149, 0.8016, 0.9146], ["O", 0.2918, 0.3424, 0.7799], ["Ga", 0.7207, 0.6554, 0.667], ["Ga", 0.9393, 0.6166, 0.4778], ["Ga", 0.7814, 0.9504, 0.665], ["Ga", 0.3814, 0.2166, 0.7551], ["O", 0.8805, 0.3051, 0.1081], ["N", 0.9139, 0.4057, 0.8696], ["O", 0.7708, 0.1668, 0.3186], ["Ga", 0.0179, 0.34, 0.5025], ["Ga", 0.2539, 0.8893, 0.3305], ["O", 0.1436, 0.292, 0.9939], ["Ga", 0.4621, 0.4095, 0.3795], ["O", 0.5857, 0.3021, 0.4371], ["N", 0.6835, 0.0334, 0.7793], ["Ga", 0.2192, 0.6441, 0.7603], ["O", 0.5483, 0.1088, 0.2936], ["O", 0.1224, 0.4791, 0.1964], ["O", 0.0598, 0.99, 0.6415], ["Ga", 0.1238, 0.1232, 0.7101], ["Ga", 0.4546, 0.8501, 0.047], ["O", 0.1495, 0.0561, 0.8561], ["Ga", 0.0068, 0.9334, 0.1845], ["O", 0.3849, 0.2093, 0.4354], ["N", 0.2207, 0.6167, 0.5977], ["Ti", 0.9639, 0.5655, 0.8373], ["O", 0.8632, 0.5899, 0.7158], ["O", 0.7926, 0.263, 0.6614], ["Ti", 0.045, 0.8336, 0.6936], ["O", 0.5341, 0.7298, 0.9726], ["Ga", 0.6651, 0.2077, 0.7567], ["O", 0.6529, 0.6707, 0.8111], ["O", 0.2665, 0.1476, 0.642], ["O", 0.6987, 0.699, 0.1535], ["Ga", 0.4501, 0.0983, 0.9704], ["N", 0.3329, 0.4377, 0.0534], ["O", 0.333, 0.6524, 0.8793], ["Ga", 0.7033, 0.9807, 0.9402], ["Ga", 0.5607, 0.8487, 0.556], ["O", 0.0351, 0.7206, 0.8185], ["O", 0.9395, 0.7852, 0.2114], ["O", 0.9781, 0.3007, 0.3435], ["Ga", 0.2756, 0.9442, 0.838], ["O", 0.3574, 0.1211, 0.0992], ["O", 0.393, 0.6614, 0.153], ["O", 0.4801, 0.2531, 0.9382], ["O", 0.3677, 0.9959, 0.328], ["Ga", 0.7912, 0.7664, 0.2657]]}, "structure_after_r2scan": {"lattice_angstrom": [[11.674, 0.053, -0.258], [0.053, 11.265, 0.155], [-0.258, 0.155, 11.343]], "sites_fractional": [["O", 0.1777, 0.3589, 0.496], ["O", 0.9438, 0.166, 0.8876], ["N", 0.0517, 0.1091, 0.1216], ["O", 0.4885, 0.8188, 0.7123], ["Ga", 0.3835, 0.1595, 0.2769], ["O", 0.6922, 0.509, 0.0025], ["Ga", 0.2723, 0.4893, 0.5094], ["O", 0.6899, 0.4318, 0.7476], ["Ga", 0.3001, 0.6032, 0.0342], ["O", 0.1513, 0.8827, 0.4526], ["O", 0.8556, 0.0038, 0.5293], ["O", 0.7678, 0.8284, 0.9541], ["Ga", 0.8045, 0.0268, 0.3732], ["N", 0.3103, 0.8877, 0.9901], ["Ga", 0.0309, 0.9934, 0.4771], ["N", 0.4009, 0.0486, 0.8129], ["Ga", 0.7855, 0.4208, 0.6081], ["Ga", 0.0359, 0.0509, 0.9564], ["Ga", 0.7475, 0.2047, 0.0634], ["Ga", 0.9237, 0.2714, 0.7596], ["Ti", 0.5449, 0.4394, 0.6525], ["Ti", 0.6374, 0.2549, 0.2928], ["Ga", 0.6858, 0.5482, 0.3896], ["Ga", 0.1691, 0.7196, 0.4769], ["O", 0.7856, 0.0512, 0.0631], ["Ga", 0.2297, 0.3972, 0.9099], ["Ti", 0.045, 0.6129, 0.2091], ["O", 0.2944, 0.7348, 0.3602], ["Ga", 0.2429, 0.2084, 0.4877], ["O", 0.0327, 0.2478, 0.6508], ["N", 0.665, 0.5327, 0.5555], ["Ga", 0.2535, 0.4036, 0.2123], ["O", 0.7188, 0.2575, 0.908], ["N", 0.0232, 0.8927, 0.0048], ["Ti", 0.5009, 0.6836, 0.8142], ["O", 0.9016, 0.8918, 0.7649], ["Ga", 0.525, 0.9932, 0.7298], ["Ga", 0.4659, 0.3315, 0.069], ["O", 0.4551, 0.3203, 0.2381], ["O", 0.6228, 0.2774, 0.1252], ["O", 0.5328, 0.5577, 0.3321], ["O", 0.3148, 0.4876, 0.3428], ["Ga", 0.7559, 0.4179, 0.8965], ["Ga", 0.519, 0.1762, 0.5305], ["N", 0.558, 0.0158, 0.5645], ["O", 0.8869, 0.64, 0.9549], ["O", 0.4966, 0.8435, 0.2082], ["N", 0.9163, 0.46, 0.5282], ["O", 0.1374, 0.5258, 0.8419], ["O", 0.2041, 0.8231, 0.738], ["O", 0.1589, 0.8943, 0.2046], ["Ga", 0.2032, 0.1733, 0.0984], ["Ti", 0.4384, 0.6957, 0.3029], ["O", 0.5509, 0.9647, 0.0102], ["O", 0.4242, 0.4407, 0.5381], ["O", 0.1562, 0.6701, 0.0784], ["O", 0.0645, 0.6337, 0.3778], ["O", 0.7119, 0.91, 0.3143], ["N", 0.2258, 0.2405, 0.2503], ["Ti", 0.5389, 0.9351, 0.3264], ["O", 0.9553, 0.0081, 0.3253], ["Ga", 0.1776, 0.8321, 0.0555], ["Ga", 0.9791, 0.2938, 0.997], ["Ti", 0.7023, 0.6686, 0.0024], ["O", 0.7106, 0.8096, 0.6135], ["Ga", 0.0684, 0.1884, 0.2783], ["O", 0.8004, 0.6664, 0.394], ["Ga", 0.8713, 0.3965, 0.2476], ["O", 0.4758, 0.5378, 0.7454], ["O", 0.7285, 0.4142, 0.3067], ["N", 0.5175, 0.7936, 0.4169], ["O", 0.9999, 0.7491, 0.5672], ["N", 0.528, 0.2567, 0.6824], ["O", 0.9076, 0.5491, 0.2056], ["O", 0.1135, 0.1291, 0.4327], ["Ti", 0.9187, 0.8033, 0.9133], ["O", 0.2761, 0.3257, 0.7825], ["Ga", 0.7241, 0.6515, 0.6656], ["Ga", 0.9384, 0.6174, 0.4775], ["Ga", 0.7767, 0.9546, 0.6645], ["Ga", 0.3892, 0.2185, 0.7658], ["O", 0.8696, 0.307, 0.1086], ["N", 0.92, 0.4012, 0.8703], ["O", 0.767, 0.173, 0.3129], ["Ga", 0.0211, 0.3434, 0.5017], ["Ga", 0.2547, 0.8962, 0.3337], ["O", 0.1365, 0.2908, 0.9915], ["Ga", 0.4597, 0.4111, 0.3793], ["O", 0.5874, 0.3055, 0.442], ["N", 0.6824, 0.0286, 0.7856], ["Ga", 0.226, 0.6447, 0.756], ["O", 0.5488, 0.11, 0.3023], ["O", 0.1117, 0.4738, 0.1923], ["O", 0.064, 0.9945, 0.6395], ["Ga", 0.1365, 0.1296, 0.703], ["Ga", 0.4511, 0.8252, 0.0511], ["O", 0.1584, 0.0591, 0.8523], ["Ga", 0.0026, 0.9413, 0.1801], ["O", 0.3866, 0.2181, 0.4372], ["N", 0.2272, 0.6166, 0.5945], ["Ti", 0.9681, 0.5662, 0.838], ["O", 0.8704, 0.5976, 0.7146], ["O", 0.7929, 0.2547, 0.6626], ["Ti", 0.0413, 0.8363, 0.6927], ["O", 0.5429, 0.721, 0.9703], ["Ga", 0.6699, 0.2027, 0.7614], ["O", 0.6573, 0.6653, 0.8085], ["O", 0.2731, 0.146, 0.6353], ["O", 0.7016, 0.6999, 0.1543], ["Ga", 0.4398, 0.0793, 0.9762], ["N", 0.3249, 0.4347, 0.0525], ["O", 0.3393, 0.6519, 0.8779], ["Ga", 0.6981, 0.9764, 0.9516], ["Ga", 0.5585, 0.8462, 0.5616], ["O", 0.0347, 0.7262, 0.8221], ["O", 0.9373, 0.792, 0.2095], ["O", 0.9768, 0.3045, 0.3414], ["Ga", 0.2781, 0.9381, 0.8344], ["O", 0.3565, 0.1285, 0.1023], ["O", 0.3926, 0.6802, 0.1399], ["O", 0.4689, 0.2407, 0.9361], ["O", 0.3713, 0.9972, 0.3336], ["Ga", 0.7933, 0.7736, 0.263]]}, "run_times": ["r²SCAN and HSE06 on the channel's crystal in our DFT code (8 atoms): 227 s on 16 vCPUs (AMD EPYC).", "melt, quench and vibrations of the glass with PET-MAD, 6 runs (123 atoms): 2,205 to 3,035 s each on 4 vCPUs (AMD EPYC).", "r²SCAN relaxation of the glass in our DFT code, 6 runs (123 atoms): 176 to 887 s each on 16 vCPUs (AMD EPYC, Intel Xeon).", "levels of the glass in our DFT code, once with HSE06 and twice with dielectric-dependent PBE0, 6 runs (123 atoms): 501 to 968 s each on 16 vCPUs (AMD EPYC, Intel Xeon).", "melt and quench of the insulator on the channel with PET-MAD, 10 runs (250 atoms): 577 to 1,654 s each on 16 vCPUs (AMD EPYC, Intel Xeon).", "r²SCAN relaxation of the stack in our DFT code, 10 runs (250 atoms): 303 to 751 s each on 16 vCPUs (AMD EPYC, Intel Xeon)."]}